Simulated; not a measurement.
{"formula": "K4BaU3O12", "space_group": "Im-3m", "property": "orbital make-up of the electronic states", "method": {"name": "r²SCAN, with Löwdin's projections of the states", "program": "our DFT code", "known_error": "In our tests on 61 crystals, our DFT code and VASP agreed within 0.05 eV on a centre and 1 point on a share nine times in ten, but another choice of orbitals often changes a share by 10 to 60% of itself, and typically moves a centre by 0.1 eV, or by 0.3 for an early metal's d and 0.7 for a metal's p."}, "notes": ["Our DFT code projects the states on free atoms' orbitals, made orthogonal by Löwdin's method, and our own script averages over energy, so counts and shares are approximate.", "A shell's centre is the mean energy of the middle 80% of its filled states, over all its element's atoms, and its marks are the means around their 10% and 90% points. Its count includes its share of the bonds, so a formally empty shell has one too.", "What a shell has below the lowest energy that is counted, as in the 2s bands of N, O and F, is left out, so its count can be short.", "Energies are from the valence-band top, and states are counted down to −12 eV, or −17 for K 3p and Ba 5p. A shell may have gaps between its marks, so its centre is a mean and needn't be a level. Weight in a distant band can pull a mark far out, and the centre too.", "In reality the 5f states of U are much changed by spin–orbit coupling and by correlation, which are left out, so their figures are only a rough guide.", "The shares of the highest filled and the lowest empty state are means over any states that are degenerate with them. Those within 0.3 eV can differ, since a flatter band nearby can outweigh that state.", "The rest of the states lies in shells that aren't named, such as most elements' outer s, or in no orbital, as between the atoms. Most metals' empty p shells aren't projected on, so their neighbours' counts and shares take in part of that weight.", "The empty d shell of Ba is projected on for the shares, and not for the counts.", "The d shells of Ba and U are wide enough to take in part of the neighbours' states, so their weight in the filled states can be too high.", "These states are calculated without spin–orbit coupling, which would split Ba 5p.", "The remaining notes are on the crystal's structure and ground state.", "A real form can lie above another if it is made at high pressure or temperature. DFT can also misrank two forms, as r²SCAN puts rutile above anatase, and hcp Co above bcc.", "Where empty 5f levels set the gap, that in r²SCAN can be far narrower than a hybrid functional's, and we haven't tested it against measurement.", "With spin–orbit coupling a gap in r²SCAN is usually too narrow, so it needn't be nearer the real one than the gap without."], "caution": "The crystal's structure or ground state is in some doubt; see the notes after the results.", "structure": {"cell": {"a": 8.825}, "sites": [["K", "8c", 0.25, 0.25, 0.25], ["Ba", "2a", 0, 0, 0], ["U", "6b", 0, 0.5, 0.5], ["O", "12d", 0.25, 0, 0.5], ["O", "12e", 0.2841, 0, 0]], "relaxed_in": "r²SCAN", "starting_structure": "a calculated one from the Materials Project"}, "values": {"filled_shells": {"K 3p": {"electrons_per_atom": 6.0, "centre_eV": -12.39, "lower_mark_eV": -12.5, "upper_mark_eV": -12.3}, "Ba 5p": {"electrons_per_atom": 5.8, "centre_eV": -10.07, "lower_mark_eV": -11.7, "upper_mark_eV": -7.6}, "U 6d": {"electrons_per_atom": 1.7, "centre_eV": -3.09, "lower_mark_eV": -3.7, "upper_mark_eV": -1.7}, "U 5f": {"electrons_per_atom": 2.5, "centre_eV": -1.83, "lower_mark_eV": -2.8, "upper_mark_eV": -0.5}, "O 2p": {"electrons_per_atom": 4.7, "centre_eV": -2.04, "lower_mark_eV": -3.5, "upper_mark_eV": -0.4}}, "shares_within_0.3_eV_of_the_valence_band_top_percent": {"O 2p": 81, "U 5f": 10, "U 6d": 1, "Ba 5d": 1, "the rest": 8}, "shares_within_0.3_eV_of_the_conduction_band_bottom_percent": {"U 5f": 99}, "shares_of_the_highest_filled_state_percent": {"O 2p": 78, "U 5f": 11, "the rest": 11}, "shares_of_the_lowest_empty_state_percent": {"U 5f": 100}}, "ground_state": {"method": "r²SCAN", "program": "our DFT code", "energy_above_hull_meV_per_atom": 35, "magnetic_order": "none"}, "notes_on_the_results": {"notes": ["The highest energy at which K 3p holds most of the states is −12.30 eV, and the next band begins 1.85 eV above that. The highest energy at which Ba 5p holds most of the states is −9.65 eV, and the next band begins 5.45 eV above that.", "The remaining notes are on the crystal's structure and ground state.", "Another structure of this formula, one from the Materials Project in space group R-3m, lies 27 meV per atom below the crystal."]}, "run_times": {"this_property": ["Our DFT code, r²SCAN single point with density of states, 2 runs (20 atoms, 4×4×4 k-mesh, 9×9×9 k-mesh for the density of states): 14 to 17 s each on 16 vCPUs (AMD EPYC).", "Of these, the runs added for the analysis of the shells (methods run: r²SCAN) used 3.7 vCPU-minutes.", "Of these, the runs added for the analysis of the band edges (methods run: r²SCAN) used 4.5 vCPU-minutes.", "A calculation may also rest on runs that weren't added for it."]}}